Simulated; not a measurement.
{"formula": "TlFeW2O8", "space_group": "P-3m1", "property": "magnetic ordering temperature, exchange couplings and magnons", "method": {"name": "r²SCAN+U (U = 2.5 eV on Fe and 3 eV on W) fit to collinear orders' energies, with a classical Monte Carlo", "program": "The DFT code and UppASD 6.0.2", "known_error": "On oxides and fluorides with a U it was mostly too low, and came within a quarter of the measured ordering temperature for 7 of 9 in our first test but only 1 of 11 in a second, where it gave 0.1 to 2 times the measured one, and it was far too high for a ferromagnetic iodide."}, "notes": ["These values belong to the calculated collinear order, which may well not be the real one, and another order would have others.", "The couplings are from the energies of collinear orders, with the relaxed crystal held. 6 runs were made, in cells of up to 24 atoms. The k-meshes have 24 to 36 points.", "They are fitted to E = −Σ J e·e over pairs of unit vectors, so a positive J favours parallel spins. There are 3 couplings, out to 9.3 Å, which take in those of longer bonds. They have as many terms as there are energies, so nothing tests the fit.", "The model leaves out anisotropy, which can hold a collinear order against a small gain.", "The Curie–Weiss temperature is much rougher than an ordering temperature, and can have the wrong sign where couplings compete.", "A coupling's neighbours are the number of such pairs that an atom of its first site has, on average.", "With the same couplings, quantum spins S would have mean-field and Curie–Weiss temperatures (S + 1)/S times as large as these classical ones.", "With a U the couplings and magnons may still be too strong. Classical spins order too low, which can hide that in the temperature.", "The values leave out spin–orbit coupling.", "The remaining notes are on the crystal's structure and ground state.", "In our tests on oxides, the gap in r²SCAN with a U missed measured ones by 0.5 eV on average, and was about as often too wide as too narrow.", "r²SCAN+U can choose the wrong magnetic order, or give one to a crystal that really has none."], "caution": "Some of these results are doubtful; see the notes after them.", "structure": {"cell": {"a": 5.728, "c": 7.349}, "sites": [["Tl", "1a", 0, 0, 0], ["Fe", "1b", 0, 0, 0.5], ["W", "2d", "1/3", "2/3", 0.2626], ["O", "2d", "1/3", "2/3", 0.0257], ["O", "6i", 0.1621, 0.8379, 0.3392]], "relaxed_in": "r²SCAN+U (U = 2.5 eV on Fe and 3 eV on W)", "starting_structure": "a calculated one from the Open Quantum Materials Database"}, "values": {"neel_temperature_K": null, "mean_field_temperature_K": null, "curie_weiss_temperature_K": -7.2, "model_keeps_the_order": false, "magnon_bandwidth_meV": null, "mean_spins_with_what_they_induce_μB": {"Fe": 5.0}, "chief_couplings": [{"pair": "Fe–Fe", "distance_Å": 5.73, "neighbours": 6, "spins": "67% opposed", "J_meV": -0.31}, {"pair": "Fe–Fe", "distance_Å": 7.35, "neighbours": 2, "spins": "opposed", "J_meV": -0.01}, {"pair": "Fe–Fe", "distance_Å": 9.32, "neighbours": 12, "spins": "33% opposed", "J_meV": 0.0}]}, "ground_state": {"method": "r²SCAN+U", "program": "dft", "energy_above_hull_meV_per_atom": 45, "magnetic_order": "antiferromagnetic"}, "notes_on_the_results": {"notes": ["All of one atom's couplings add up to: Fe +0.62 meV. In such a sum each counts as positive where it favours this order. In the model, parallel spins lie 1.2 meV per spin above this order, with the structure held.", "Cooled in UppASD, the model ends in a spiral or canted state, 0.15 meV per spin below this order. That gain is 32.8% of the cooled state's energy. In that state the Fe–Fe pairs at 5.73 Å that are parallel in this order have a mean cosine of −0.50, and the Fe–Fe pairs at 5.73 Å that are opposed in this order have a mean cosine of −0.50.", "In a classical Monte Carlo (UppASD) the cooled state orders at 1.3 K, against 3.6 K in mean field. Since that state isn't the collinear order that was calculated, neither of its temperatures is given as a value. In one direction its order has next to no stiffness, since its layers or chains are hardly coupled or since couplings cancel, and a lone layer or chain of such spins never quite orders. So the Monte Carlo's figure is only an estimate: the temperature at which the order spreads across the finite sample that was simulated, or across one of its layers. Whether and where the real crystal orders would depend on its anisotropy and on quantum fluctuations, which are left out."]}, "run_times": {"this_property": ["r²SCAN+U single point, 6 runs (24 atoms, spin-polarised): from 36 s (36 k-points) to 60 s (24 k-points) on 4 vCPUs (Intel Xeon), summing to 4.7 min.", "UppASD, classical Heisenberg Monte Carlo temperature scan with the model's ground state (2 spins and 20 couplings per cell, supercells of some thousands of spins): 44 s on 16 vCPUs (Intel Xeon).", "Together these used 30 vCPU-minutes."]}}